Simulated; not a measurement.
{"formula": "Zr5Mn4Fe", "space_group": "P4/mmm", "property": "magnetic ground state among collinear orders", "method": {"name": "r²SCAN", "program": "dft", "known_error": "On metals of V to Ni other than oxides and halides in our tests, it told rightly whether a magnet has a net moment or is an antiferromagnet in 82 of 96, made strong magnets' net moments 14% too large on average, and gave moments to 13 of 22 that have no magnetic order. Its competing phases and elements may have used any of our builds. Put on one zero, their energies agreed within 0.13 meV per atom in nine of ten, but about one magnetic run in fifty ended in another state."}, "notes": ["The moments are spins alone, and a site's is that within a sphere whose radius is about 0.4 of its atom's shortest bond.", "A label such as Zr1 counts that element's sites, in the structure's order.", "Moments that are too large can reverse the polarisation's sign, as they do in iron.", "r²SCAN puts the magnetic metals Cr, Fe and Co too low in energy beside many of their compounds, so one that has been made can seem unstable, most of all where that element is among its competing phases.", "In our tests r²SCAN made most magnetic metals' net moments too large, a few by over half. A weak moment can be several times too large, and even a large one may not be real.", "r²SCAN's large moments on Mn made several metals' volumes over 5% too large in our tests."], "caution": "Some of these results are doubtful; see the notes after them.", "values": {"magnetic_order": "ferrimagnetic", "kind_of_order_is_decided_in_this_method": false, "net_moment_μB_per_formula_unit": 11.55, "magnetisation_T": 0.72, "site_moments_μB": {"Zr1": -0.62, "Zr2": -0.62, "Zr3": -0.55, "Mn1": 3.74, "Mn2": 3.65, "Fe": 1.78}, "spin_polarisation_at_fermi_level_percent": -32, "list_of_orders": [{"order": "parallel spins on Mn1, Mn2 and Fe with Zr1, Zr2 and Zr3 opposed", "energy_meV_per_magnetic_atom": 0}, {"order": "spins opposed in none of the Mn1–Mn1 pairs at 3.22 Å, none of the Fe–Mn2 pairs at 3.41 Å, all of the Mn1–Mn1 pairs at 3.70 Å and none of the Mn1–Mn2 pairs at 3.72 Å", "energy_meV_per_magnetic_atom": 4.3}, {"order": "Fe opposed to Mn (spins opposed in none of the Mn1–Mn1 pairs at 3.22 Å, all of the Fe–Mn2 pairs at 3.41 Å, none of the Mn1–Mn1 pairs at 3.70 Å and none of the Mn1–Mn2 pairs at 3.72 Å)", "energy_meV_per_magnetic_atom": 11.7}, {"order": "spins opposed in all of the Mn1–Mn1 pairs at 3.22 Å, none of the Fe–Mn2 pairs at 3.41 Å, all of the Mn1–Mn1 pairs at 3.70 Å and all of the Mn1–Mn2 pairs at 3.72 Å", "energy_meV_per_magnetic_atom": 237}]}, "structure": {"cell": {"a": 3.216, "c": 17.958}, "sites": [["Zr", "1a", 0, 0, 0], ["Zr", "2g", 0, 0, 0.2067], ["Zr", "2g", 0, 0, 0.4122], ["Mn", "2h", 0.5, 0.5, 0.1031], ["Mn", "2h", 0.5, 0.5, 0.3101], ["Fe", "1d", 0.5, 0.5, 0.5]], "relaxed_in": "r²SCAN", "starting_structure": "a guess, made by putting other elements into a known structure and scaling its cell"}, "ground_state": {"method": "r²SCAN", "program": "dft", "energy_above_hull_meV_per_atom": 124}, "notes_on_the_results": {"notes": ["By their coarse meshes of k-points, the list's energies can be several meV off.", "The polarisation is averaged over about 0.1 eV, and is negative since it favours the minority spin.", "The magnetic order is undecided, since the lowest states are too close to rank with confidence. One of them has opposed spins and no net moment, and the values are for another.", "This is the lowest state found from 40 collinear starts. The list's distances and energies, per Mn or Fe atom, are from rougher runs with fewer k-points, on the structure relaxed from parallel spins. With the two compared states relaxed and with the full k-points, the best other state whose large spins aren't parallel lies 2.6 meV per Mn or Fe atom higher. The list leaves out further states, from +13.1 up."]}}